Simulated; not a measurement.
{"formula": "GeTe", "space_group": "Fm-3m", "property": "surface energy and band edges", "of": {"face": "(3 1 1)", "termination": "half a plane of Ge, with Te at 0.90 Å beneath it as cut"}, "method": {"name": "r²SCAN+rVV10 on a slab, with HSE06 for the band edges that are marked so", "program": "dft", "known_error": "In our tests on ten faces, ionisation energies were on average 0.4 eV off in HSE06 and 0.8 in r²SCAN, and up to 1.1 and 1.7 too low (MgO), and seven faces' affinities 0.3 and 0.4 eV off on average, and up to 0.9 and 1.2; the surface energy is untested."}, "notes": ["The cut leaves half of one plane on each side, and a face that ends in a whole plane can have very different values.", "The cut breaks 17.1 Ge–Te (2.97 Å) bonds per nm², for the two new faces together.", "The slab is bare and stoichiometric. A learned potential (PET-OMat) chose its cut and starting positions, from which r²SCAN+rVV10 relaxed it, with its middle held. A reconstruction may have been missed.", "The remaining notes are on the crystal's structure and ground state.", "A real form can lie above another if it is made at high pressure or temperature. DFT can also misrank two forms, as r²SCAN puts rutile above anatase, and hcp Co above bcc.", "With spin–orbit coupling a gap in r²SCAN+rVV10 is usually too narrow, so it needn't be nearer the real one than the gap without."], "caution": "Some of these results are doubtful; see the notes after them.", "structure": {"cell": {"a": 5.945}, "sites": [["Ge", "4a", 0, 0, 0], ["Te", "4b", 0.5, 0.5, 0.5]], "relaxed_in": "r²SCAN+rVV10", "starting_structure": "a calculated one from the Materials Project", "slab": {"atoms": 48, "thickness_A": 21.5, "surface_cell": {"a": 7.28, "b": 8.41, "gamma": 73.2}}}, "values": {"surface_energy_J_per_m2": null, "ionisation_energy_eV": 4.46, "electron_affinity_eV": 4.34, "ionisation_energy_hse06_eV": 4.54, "electron_affinity_hse06_eV": 4.12, "gap_at_face_eV": 0.12, "tensile_surface_stress_averaged_over_directions_N_per_m": -0.4, "outer_atoms_move_out_from_slab_middle_A": {"Ge": -0.33}}, "measured": ["Measured on GeTe (R3m): electron affinity 4.2 eV (2e+20 carriers per cm³, from Al-Al2O3-GeTe junction, tunnelling)."], "ground_state": {"method": "r²SCAN+rVV10", "program": "dft", "energy_above_hull_meV_per_atom": 49, "magnetic_order": "none"}, "notes_on_the_results": {"notes": ["Relaxed in a learned potential, the crystal would itself distort in this face's cell. That may have lowered the surface energy by up to 0.07 J/m², so it isn't given as a value. The slab's free planes may have distorted too, so its other values are less sure.", "The surface stress isn't converged with thickness: a thinner slab gives -0.2 N/m.", "The values leave out spin–orbit coupling, which takes the crystal's gap from 0.12 to 0.00 eV, and can move both band edges. If it inverts the bands, the real face may have states that cross the gap.", "Another cut of this face, which the learned potential puts about as low or lower, wasn't calculated to the end or failed a check.", "The remaining notes are on the crystal's structure and ground state.", "The crystal lies 49 meV per atom above another structure of this formula, one from Alexandria in space group R-3m, whose strongest bonds, judged by their lengths, form layers.", "In r²SCAN+rVV10, a gap as narrow as this crystal's is often half the real one, or less."]}, "run_times": {"this_property": ["The learned potential PET-OMat, first guess at the structure, which DFT may not use (2 atoms): 8 s on 4 vCPUs (Intel Xeon).", "The learned potential PET-OMat, screening and relaxations of candidate slabs, 4 runs (at most 128 atoms): from 21 s (1 face) to 40 s (7 faces) on 16 vCPUs (Intel Xeon), summing to 1.9 min.", "r²SCAN+rVV10 relaxation in a fixed cell, 10 runs (cell with vacuum): from 45 s (14 atoms, 24 k-points, 4 steps) to 21 min (48 atoms, 12 k-points, 12 steps) on 16 vCPUs, summing to 64 min.", "r²SCAN+rVV10 single point, 11 runs (cell with vacuum): from 14 s (20 atoms, 35 k-points) to 1.9 min (48 atoms, 16 k-points) on 16 vCPUs, summing to 11 min.", "r²SCAN+rVV10 single point, 9 runs: from 8 s (2 atoms, 560 k-points) to 2.6 min (28 atoms, 6 k-points, cell with vacuum) on 4 vCPUs (Intel Xeon), summing to 7.0 min.", "r²SCAN+rVV10 single point with band energies, 5 runs (cell with vacuum): from 23 s (20 atoms, 35 k-points, bands at 33 k-points) to 6.5 min (48 atoms, 21 k-points, bands at 21 k-points) on 16 vCPUs, summing to 13 min.", "r²SCAN+rVV10 single point with band energies (2 atoms, 7×7×7 k-mesh, bands at 1 k-point): 3 s on 4 vCPUs (Intel Xeon).", "HSE06 single point with band energies, 4 runs (2 atoms, 7×7×7 k-mesh): from 10 s (bands at 4 k-points) to 80 s (bands at 5 k-points) on 16 vCPUs, summing to 2.6 min.", "HSE06 single point, 4 runs (cell with vacuum): from 90 s (14 atoms, 12 k-points) to 54 min (36 atoms, 6 k-points) on 16 vCPUs, summing to 67 min.", "HSE06 single point, unfinished (36 atoms, 8 k-points, cell with vacuum): 5.0 h on 16 vCPUs (AMD EPYC).", "Together these used 123 vCPU-hours.", "These runs were for 5 cuts of its faces together."]}}